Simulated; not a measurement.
{"formula": "MgIn2Te4", "space_group": "I-42m", "property": "effective masses", "method": {"name": "r²SCAN+rVV10 without spin–orbit coupling or phonons, as the bare bands' conductivity masses, averaged over each edge's carriers at 300 K", "program": "The DFT code and BoltzTraP2 26.3.1", "known_error": "In our tests against HSE06 with spin–orbit coupling, r²SCAN's mean masses were 8% off for the electrons of 12 semiconductors and 13% off for the holes of nine, which were mostly too light."}, "notes": ["A carrier's mass is the harmonic mean over directions.", "The distance to the next band is the least at one k-point, among the states within 0.1 eV of the edge.", "Spin–orbit coupling on its heavy atoms can change the masses markedly.", "Spin–orbit coupling splits a degenerate valence top, and can make the holes' density-of-states mass lighter.", "The remaining notes are on the crystal's structure and ground state.", "Without spin–orbit coupling, a narrow gap in r²SCAN+rVV10 of a compound of Sb, Te, Hg or Tl can be too wide as well as too narrow.", "With spin–orbit coupling a gap in r²SCAN+rVV10 is usually too narrow, so it needn't be nearer the real one than the gap without."], "values": {"electron_mass_mₑ": 0.16, "electron_masses_by_direction_mₑ": {"in the ab plane": 0.14, "along c": 0.21}, "electron_density_of_states_mass_mₑ": 0.16, "effective_density_of_conduction_states_at_300_K_per_cm3": 1.6e+18, "conduction_bottom_at": "Γ", "distance_to_the_next_conduction_band_eV": 1.21, "hole_mass_mₑ": 0.56, "hole_masses_by_direction_mₑ": {"in the ab plane": 0.51, "along c": 0.69}, "hole_density_of_states_mass_mₑ": 1.5, "effective_density_of_valence_states_at_300_K_per_cm3": 4.6e+19, "valence_top_at": "Γ", "distance_to_the_next_valence_band_eV": 0.0}, "structure": {"cell": {"a": 6.239, "c": 12.61}, "sites": [["Mg", "2a", 0, 0, 0], ["In", "4d", 0, 0.5, 0.25], ["Te", "8i", 0.227, 0.227, 0.3871]], "relaxed_in": "r²SCAN+rVV10", "starting_structure": "a calculated one from the Materials Project"}, "ground_state": {"method": "r²SCAN+rVV10", "program": "dft", "energy_above_hull_meV_per_atom": 0, "magnetic_order": "none"}, "notes_on_the_results": {"notes": ["Two bands meet at the valence top."]}, "run_times": {"this_property": ["r²SCAN+rVV10 single point with band energies (7 atoms, 36 k-points, bands at 27 k-points): 14 s on 4 vCPUs (AMD EPYC).", "r²SCAN+rVV10 single point with band energies, 5 runs (7 atoms, 36 k-points): from 11 s (bands at 143 k-points) to 25 s (bands at 320 k-points) on 16 vCPUs (AMD EPYC), summing to 90 s.", "BoltzTraP2, band interpolation and Boltzmann transport (7 atoms, 4 bands, 635 irreducible k-points): 20 s on 4 vCPUs (AMD EPYC).", "Together these used 26 vCPU-minutes."]}}